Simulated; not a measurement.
{"formula": "BaCaVF6", "space_group": "P-31c", "property": "electric field gradients and quadrupole couplings", "method": {"name": "r²SCAN+U (U = 1 eV on V)", "program": "dft", "known_error": "In our tests on 74 crystals, none a known magnet or with a U, 83 quadrupole couplings lay typically 10% from the measured ones, but small ones can be far off, and in four salts with nearly degenerate d orbitals Fe's Mössbauer splittings were mostly 1.6 to 3 times too large."}, "notes": ["The gradients are for atoms at rest. Vzz is the tensor's principal value of largest size. A coupling is the size of eQVzz/h, for the isotope's tabulated quadrupole moment Q (Stone, IAEA, INDC(NDS)-0833, 2021).", "The gradients are those of the magnetic state, whose order, uneven filling of the orbitals or slight distortion can give a site a gradient or an asymmetry that the structure's symmetry forbids. Where it makes a site's atoms differ, the largest is given. An NQR line leaves out the hyperfine field of that order, which would split it.", "The remaining notes are on the crystal's structure and ground state.", "In our tests on five chlorides and bromides, the gap in r²SCAN with a U was up to 1.5 eV too narrow. We have tested no fluoride, whose gap may be several eV too narrow.", "r²SCAN+U can choose the wrong magnetic order, or give one to a crystal that really has none."], "caution": "The crystal's structure or ground state is in some doubt; see the notes after the results.", "structure": {"cell": {"a": 5.714, "c": 11.057}, "sites": [["Ba", "2b", 0, 0, 0], ["Ca", "2c", "1/3", "2/3", 0.25], ["V", "2d", "2/3", "1/3", 0.25], ["F", "12i", 0.0205, 0.3722, 0.6445]], "relaxed_in": "r²SCAN+U (U = 1 eV on V)", "starting_structure": "a calculated one from the Alexandria database"}, "values": {"sites": {"Ba": {"Vzz_1e21_V_per_m2": -4.19, "asymmetry": 0.0, "isotope": "137Ba", "quadrupole_coupling_size_MHz": 23.9, "highest_NQR_line_MHz": 12.0}, "Ca": {"Vzz_1e21_V_per_m2": 1.88, "asymmetry": 0.0, "isotope": "43Ca", "quadrupole_coupling_size_MHz": 1.86, "highest_NQR_line_MHz": 0.398}, "V": {"Vzz_1e21_V_per_m2": 0.197, "asymmetry": 0.0, "Vzz_axis": "along c", "isotope": "51V", "quadrupole_coupling_size_MHz": 0.248, "highest_NQR_line_MHz": 0.053}, "F": {"Vzz_1e21_V_per_m2": 3.6, "asymmetry": 0.44}}}, "ground_state": {"method": "r²SCAN+U", "program": "dft", "energy_above_hull_meV_per_atom": 70, "magnetic_order": "ferromagnetic", "kind_of_order_is_decided_in_this_method": false}, "notes_on_the_results": {"notes": ["By Löwdin's projections, V's d orbitals hold 3.49 electrons, and dxy + dx²−y² − (dxz + dyz)/2 − dz² is −0.01, with z along the axis of Vzz. These counts move charge from anions to cations, so they compare only between sites with like neighbours, and to about 0.03 electron. A positive imbalance makes Vzz more positive, but uneven p orbitals, which aren't counted, often outweigh it.", "The remaining notes are on the crystal's structure and ground state.", "The magnetic order is undecided, since the lowest states are too close to rank with confidence.", "The gap depends on the order: in r²SCAN+U and on the same k-points, another state, with opposed spins and no net moment, has a gap that is 0.10 eV wider."]}, "run_times": {"this_property": ["r²SCAN+U single point with electric field gradients (18 atoms, 150 k-points, spin-polarised): 24 s on 16 vCPUs (AMD EPYC).", "r²SCAN+U single point (18 atoms, 150 k-points, spin-polarised): 24 s on 16 vCPUs (AMD EPYC).", "Together these used 13 vCPU-minutes."]}}